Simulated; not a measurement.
{"series": "Capture at the levels of Sr_Hf–v_O in Hf₀.₅Zr₀.₅O₂ in hafnia's polar orthorhombic form, with Hf and Zr in alternate (001) planes", "what_changes": "the charge", "about": "These values are gathered from the members' own records, and the series may have further members that aren't given here. A pair of members is compared in the methods that have both. The methods disagree on it if two put it in opposite orders, each by more than any stated margin, and it's otherwise too close to tell if one is within that margin. Signs are counted likewise. A percentage is null where the mean size is within the margin. Agreement between methods doesn't show that they're right.", "quantities": [{"quantity": "the level above the valence band, in eV", "methods_and_checks": ["DFT, in supercells of 120 to 224 sites, with the screened hybrid HSE06, r²SCAN with 1/ε∞ of exact exchange (DD-r²SCAN), the middle-range hybrid HISS and plain r²SCAN. Each has its own band edges and its own curves, along the line between the two charges' minima. A small v is a vacancy. HSE06's levels passed their lab check, missing 55 measured ones, mostly in Si, Ge and GaN, by 0.13 eV on average (10% of the gap), while HISS's and r²SCAN's failed it. HSE06's differences within a host missed by 0.14 eV, nearly their own mean size, its only three in oxides were about 0.4 eV too shallow, and no gate oxide or silicon nitride was checked."], "members": [{"member": "(+2/+1)", "note": "It lies on site 2 of O's 4 kinds (2 Hf and 1 Zr at a mean 2.11 Å in the crystal). +1 is never the stable charge. Its own record has further notes. Its +2 is a form that was reached from a neighbouring charge, 0.24 eV (4% of the gap) under the search's, and other members may have such a form uncounted.", "HSE06": 1.26, "DD-r²SCAN": 1.43, "HISS": 1.86, "r²SCAN": 0.2}, {"member": "(+1/0)", "note": "It lies on site 2 of O's 4 kinds (2 Hf and 1 Zr at a mean 2.11 Å in the crystal). +1 is never the stable charge. Its own record has further notes.", "HSE06": 0.67, "DD-r²SCAN": 1.02, "HISS": 1.09, "r²SCAN": 0.03}, {"member": "(0/-1)", "note": "It lies on site 2 of O's 4 kinds (2 Hf and 1 Zr at a mean 2.11 Å in the crystal).", "HSE06": 4.24, "DD-r²SCAN": 4.57, "HISS": 4.88, "r²SCAN": 3.42}, {"member": "(-1/-2)", "note": "It lies on site 2 of O's 4 kinds (2 Hf and 1 Zr at a mean 2.11 Å in the crystal).", "HSE06": 4.8, "DD-r²SCAN": 5.24, "HISS": 5.5, "r²SCAN": 4.02}, {"member": "(-2/-3)", "note": "It lies on site 2 of O's 4 kinds (2 Hf and 1 Zr at a mean 2.11 Å in the crystal). -3 is never the stable charge. Its own record has further notes. It's outside the gap in r²SCAN.", "HSE06": 5.45, "DD-r²SCAN": 5.85, "HISS": 6.21, "r²SCAN": 4.59}], "agreement": {"margin": 0.03, "all methods": {"on_each_member's_sign": {"agree": 4, "disagree": 0}, "on_each_pair's_order": {"agree": 10, "disagree": 0}}, "DD-r²SCAN against HSE06": {"on_each_member's_sign": {"agree": 5, "disagree": 0}, "on_each_pair's_order": {"agree": 10, "disagree": 0}, "mean_difference": 0.338, "mean_absolute_difference_as_percent_of_the_mean_size": 10.3, "mean_absolute_difference_in_changes_between_members_as_percent_of_their_mean_size": 4.7}, "HISS against HSE06": {"on_each_member's_sign": {"agree": 5, "disagree": 0}, "on_each_pair's_order": {"agree": 10, "disagree": 0}, "mean_difference": 0.624, "mean_absolute_difference_as_percent_of_the_mean_size": 19.0, "mean_absolute_difference_in_changes_between_members_as_percent_of_their_mean_size": 6.0}, "r²SCAN against HSE06": {"on_each_member's_sign": {"agree": 4, "disagree": 0}, "on_each_pair's_order": {"agree": 10, "disagree": 0}, "mean_difference": -0.832, "mean_absolute_difference_as_percent_of_the_mean_size": 25.3, "mean_absolute_difference_in_changes_between_members_as_percent_of_their_mean_size": 7.0}}}, {"quantity": "the mean of the two charges' relaxation energies, in eV", "methods_and_checks": ["DFT, in supercells of 120 to 224 sites, with the screened hybrid HSE06, r²SCAN with 1/ε∞ of exact exchange (DD-r²SCAN), the middle-range hybrid HISS and plain r²SCAN. Each has its own band edges and its own curves, along the line between the two charges' minima. A small v is a vacancy. These missed their lab check: 20 in HSE06, mostly in GaN, were too large by 0.17 eV on average (53% of their mean), as an offset and not a factor, though changes within a host were good to 28%."], "members": [{"member": "(+2/+1)", "note": "It lies on site 2 of O's 4 kinds (2 Hf and 1 Zr at a mean 2.11 Å in the crystal). +1 is never the stable charge. Its own record has further notes. Its +2 is a form that was reached from a neighbouring charge, 0.24 eV (4% of the gap) under the search's, and other members may have such a form uncounted. HSE06's and DD-r²SCAN's rest on an extended curve. In r²SCAN the relaxation energy of Sr_Hf–v_O(+2) is from a calculated point that the curves leave out, where the carrier has partly spread.", "HSE06": 3.25, "DD-r²SCAN": 3.36, "HISS": 3.6}, {"member": "(+1/0)", "note": "It lies on site 2 of O's 4 kinds (2 Hf and 1 Zr at a mean 2.11 Å in the crystal). +1 is never the stable charge. Its own record has further notes. HSE06's, DD-r²SCAN's, HISS's and r²SCAN's rest on an extended curve.", "HSE06": 1.41, "DD-r²SCAN": 1.46, "HISS": 1.62}, {"member": "(0/-1)", "note": "It lies on site 2 of O's 4 kinds (2 Hf and 1 Zr at a mean 2.11 Å in the crystal).", "HSE06": 1.11, "DD-r²SCAN": 1.15, "HISS": 1.2, "r²SCAN": 1.04}, {"member": "(-1/-2)", "note": "It lies on site 2 of O's 4 kinds (2 Hf and 1 Zr at a mean 2.11 Å in the crystal).", "HSE06": 0.84, "DD-r²SCAN": 0.86, "HISS": 0.92, "r²SCAN": 0.73}, {"member": "(-2/-3)", "note": "It lies on site 2 of O's 4 kinds (2 Hf and 1 Zr at a mean 2.11 Å in the crystal). -3 is never the stable charge. Its own record has further notes. HSE06's and r²SCAN's rest on an extended curve.", "HSE06": 0.75, "DD-r²SCAN": 0.79, "HISS": 0.83, "r²SCAN": 0.67}]}, {"quantity": "the classical barrier to capturing an electron, in eV, where the level is in the gap and the curves give one under 2.5", "methods_and_checks": ["DFT, in supercells of 120 to 224 sites, with the screened hybrid HSE06, r²SCAN with 1/ε∞ of exact exchange (DD-r²SCAN), the middle-range hybrid HISS and plain r²SCAN. Each has its own band edges and its own curves, along the line between the two charges' minima. A small v is a vacancy. These missed their lab check: half of 16 in HSE06 were 0.12 to 2.3 eV where the measured activation energy is under 0.09, so a high one doesn't show that the real capture is slow."], "members": [{"member": "(+2/+1)", "note": "It lies on site 2 of O's 4 kinds (2 Hf and 1 Zr at a mean 2.11 Å in the crystal). +1 is never the stable charge. Its own record has further notes. Its +2 is a form that was reached from a neighbouring charge, 0.24 eV (4% of the gap) under the search's, and other members may have such a form uncounted. HSE06's, HISS's and r²SCAN's rest on an extended curve.", "HSE06": 0.01, "HISS": 0.0, "r²SCAN": 0.04}, {"member": "(+1/0)", "note": "It lies on site 2 of O's 4 kinds (2 Hf and 1 Zr at a mean 2.11 Å in the crystal). +1 is never the stable charge. Its own record has further notes."}, {"member": "(0/-1)", "note": "It lies on site 2 of O's 4 kinds (2 Hf and 1 Zr at a mean 2.11 Å in the crystal). HSE06's rests on an extended curve.", "HSE06": 0.02, "HISS": 0.04, "r²SCAN": 0.0}, {"member": "(-1/-2)", "note": "It lies on site 2 of O's 4 kinds (2 Hf and 1 Zr at a mean 2.11 Å in the crystal).", "HSE06": 0.0, "DD-r²SCAN": 0.02, "HISS": 0.0, "r²SCAN": 0.02}, {"member": "(-2/-3)", "note": "It lies on site 2 of O's 4 kinds (2 Hf and 1 Zr at a mean 2.11 Å in the crystal). -3 is never the stable charge. Its own record has further notes.", "DD-r²SCAN": 0.02, "HISS": 0.09}]}, {"quantity": "the classical barrier to capturing a hole, in eV, where the level is in the gap and the curves give one under 2.5", "methods_and_checks": ["DFT, in supercells of 120 to 224 sites, with the screened hybrid HSE06, r²SCAN with 1/ε∞ of exact exchange (DD-r²SCAN), the middle-range hybrid HISS and plain r²SCAN. Each has its own band edges and its own curves, along the line between the two charges' minima. A small v is a vacancy. These missed their lab check: half of 16 in HSE06 were 0.12 to 2.3 eV where the measured activation energy is under 0.09, so a high one doesn't show that the real capture is slow."], "members": [{"member": "(+2/+1)", "note": "It lies on site 2 of O's 4 kinds (2 Hf and 1 Zr at a mean 2.11 Å in the crystal). +1 is never the stable charge. Its own record has further notes. Its +2 is a form that was reached from a neighbouring charge, 0.24 eV (4% of the gap) under the search's, and other members may have such a form uncounted."}, {"member": "(+1/0)", "note": "It lies on site 2 of O's 4 kinds (2 Hf and 1 Zr at a mean 2.11 Å in the crystal). +1 is never the stable charge. Its own record has further notes. HSE06's, DD-r²SCAN's, HISS's and r²SCAN's rest on an extended curve.", "HSE06": 0.07, "DD-r²SCAN": 0.01, "HISS": 0.02}, {"member": "(0/-1)", "note": "It lies on site 2 of O's 4 kinds (2 Hf and 1 Zr at a mean 2.11 Å in the crystal). HSE06's is over 2.5."}, {"member": "(-1/-2)", "note": "It lies on site 2 of O's 4 kinds (2 Hf and 1 Zr at a mean 2.11 Å in the crystal). HSE06's is over 2.5."}, {"member": "(-2/-3)", "note": "It lies on site 2 of O's 4 kinds (2 Hf and 1 Zr at a mean 2.11 Å in the crystal). -3 is never the stable charge. Its own record has further notes. HSE06's is over 2.5."}]}]}